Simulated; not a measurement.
{"formula": "WC", "space_group": "P-6m2", "property": "barrier to an atom's migration", "of": {"atom": "C", "mechanism": "vacancy", "path": "the easiest"}, "method": {"name": "r²SCAN in a supercell, on paths from nudged elastic bands in the learned potential PET-MAD", "program": "The DFT code, with UPET 0.3.1 and ASE 3.30 for the paths"}, "notes": ["The barrier is the least energy, above the lowest form of one isolated vacancy, at which the hops that were found join into an endless path. The energy to make the vacancy, its binding to other defects, and zero-point motion are left out.", "The supercell has 54 atoms and repeats every 8.5 Å, with the crystal's lattice held. The vacancy is neutral, since the crystal is a metal.", "The potential's own values and the size corrections come from structures that the learned potential PET-MAD relaxed and DFT didn't. The potential was trained on r²SCAN.", "Each energy has its own size correction, for the strain between the defect and its periodic copies, which the potential finds in a cell of 324 atoms.", "Fixed settings of the search for hops, unless a run says otherwise: BFGS relaxes the defect's forms to 0.015 eV/Å or for 150 steps, whichever comes first. A band starts with 5 to 9 images between its ends, and has springs of 1 eV/Å² and the improved tangent. FIRE moves it to 0.3 eV/Å or for 25 steps, and then, with its top image climbing and looser limits for the others, to 0.04 eV/Å or for 80 steps. A band that passes a resting place is split there. A top image that hasn't settled is then moved on its own, by BFGS. A hop is given up if its ends relax to other places, if over 0.12 eV/Å is left on its top image, or if an atom jumps over 2.2 Å between images. In a larger cell BFGS relaxes each form and saddle to 0.01 eV/Å or for 110 steps, with a saddle kept from moving along its band. Any band still running 120 minutes into the search is stopped, and so is any relaxation at 180 minutes.", "Fixed settings of DFT's correction of a hop: it takes up to 10 quasi-Newton steps, which start from the potential's force constants and move no atom over 0.2 Å. They end once the next is predicted to change the energy by under 0.02 eV, or 0.06 after the last that is allowed, and that change is added. A saddle whose first forces reach 0.15 eV/Å (rms) is also tested by a step off it.", "The values leave out spin–orbit coupling."], "caution": "Some of these results are doubtful; see the notes after them.", "values": {"barrier_eV": 3.72, "path_crosses_the_crystal": "in the ab plane", "hops_calculated_in_DFT": [{"between": "two C sites", "length_Å": 2.91, "direction": "along a", "saddle_above_the_lowest_form_eV": 3.72}], "neighbours_of_the_moving_atom": {"at_the_limiting_saddle": "6 W at 2.07 to 2.38 Å and 1 C at 1.98 Å", "nearest_other_atom_there": "C at 3.15 Å", "nearest_W_there_had_they_not_moved": "2.05 to 2.41 Å", "nearest_W_when_it_is_on_its_lattice_site": "6 at 2.20 Å"}, "size_correction_in_the_barrier_eV": -0.04, "by_the_learned_potential_alone": {"barrier_eV": 3.07, "energies_along_the_limiting_hop_without_size_correction_eV": [0.0, 3.11, 2.36, 0.55, 0.01, 0.0, 0.0], "limiting_hop_bows_by_Å": 0.6}}, "structure": {"cell": {"a": 2.912, "c": 2.836}, "sites": [["W", "1a", 0, 0, 0], ["C", "1d", "1/3", "2/3", 0.5]], "relaxed_in": "r²SCAN", "starting_structure": "a measured one from the Crystallography Open Database"}, "ground_state": {"method": "r²SCAN", "program": "dft", "energy_above_hull_meV_per_atom": 0, "magnetic_order": "none"}, "notes_on_the_results": {"notes": ["On the potential's vacancy and saddle, r²SCAN found forces of 0.19 eV/Å (rms). Relaxing them in r²SCAN moved atoms by up to 0.06 Å. That took 1 step for the vacancy and 6 steps for the saddle.", "No barrier is given for all three directions, since the search in the learned potential found no path in all three directions among the hops of up to 6.0 Å that it screened. It dropped 2 of those, for lying over about 5 eV halfway or for sliding to another resting place. Longer hops weren't tried.", "The potential's own barrier is rough, as any over 3 eV is, since a potential learns few cells that are so squeezed.", "In the supercell the potential has 3.11 eV for the saddle that limits its own easiest path, and on the same structures, with no atom moved, a second potential, PET-OMat, has 2.72 eV.", "The search follows a limited number of forms and hops, and can miss a lower path. Of 3 candidate hops, 1 was followed to a saddle."]}, "run_times": {"this_property": ["The learned potential PET-MAD, relaxations and nudged elastic bands for a vacancy's hops (53 atoms, at least 1 path, minima and saddles relaxed again with 323 atoms): 4.9 min on 16 vCPUs (AMD EPYC).", "The learned potential PET-MAD, finite-difference Hessian to precondition DFT's steps, 2 runs (53 atoms): 29 to 31 s each on 4 vCPUs (Intel Xeon).", "r²SCAN single point, 9 runs (53 atoms, 5×5×5 k-mesh): 45 s to 3.4 min each on 16 vCPUs, summing to 18 min.", "Together these used 6.2 vCPU-hours."]}}